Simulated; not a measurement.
{"film": "amorphous Ga–Zn oxide (Ga:Zn = 5:1)", "defect": "a proton", "series": "Protons in whole cells of amorphous In–Ga–Zn oxides, from film to film", "method": "Plane-wave PAW DFT in our DFT code, at the one k-point (¼, ¼, ¼) and at the film's own fixed lattice. r²SCAN found the structures, with the middle of a smooth cutoff at 330 eV in the searches and then at 540 eV. HSE06, DD-PBE0 and HISS are single points at those structures, at 510 eV. DD-PBE0 has 1/ε∞ = 0.309 of exact exchange, by the film's calculated ε∞, and HISS is a double range-separated hybrid. An even number of electrons was relaxed without spin, and then tested for a lower magnetic state in r²SCAN, but not in the hybrids. \"HSE06, relaxed\" has each structure converged again in HSE06. The search alone was at the k-point (½, ½, ½). A site is named by the metals about its O in the perfect film. The proton was relaxed from three starts on every O, and from more on the lower ones, with no anneal of the film. The hydride was relaxed in holes throughout the cell, and again about the lowest. A minimum or a hop wasn't kept if its atoms that move over 0.5 Å are 20 or more, and form a chain across the cell, and so join their own images. A glass can relax for good when it's disturbed. So at low or limiting minima the defect was undone and the film relaxed, and any gain of over 0.05 eV was added back there, and at each minimum that is nearer to that film than to the first. That test can miss a gain, so a low site may still owe some of its depth to one. It can also find a gain that a form hadn't taken, which puts that form too high. At −1, H was also searched throughout the cell as a hydroxyl beside two electrons that metals trap, mostly by drawing two metals together as the O between them made way. That search was at (¼, ¼, ¼), and passed over any form whose undoing left the glass itself lower. Each such form has its own correction for images. It had no hops, so how fast it arises is unknown. Hops between those minima were then tried in rounds, the likeliest to carry the flow first, by nudged elastic bands or from guessed saddles, and each saddle was converged and relaxed down both sides. It gets the lesser of their gains, and lies no lower than either. A converged elastic band also joins its own ends, at its top, and a low one that failed to was run longer, with twice the images. A band can step over a narrow saddle or a gain, or pass through a minimum or a hop that spans the cell, and so may join its ends too low. The search paired only minima whose O lie within 3.5 Å in the perfect film, and tried at most two hops between two O. But the film can shift two O together, so a last stage also allowed pairs whose O lie further apart, and any hop that was guessed to be low. It tried those that were likely to lower the way across, in up to six rounds. The long-range barrier is the top of the lowest way that was found from a site to its own periodic image, over the cell's lowest site, without the zero-point energy. The diffusivity D is that of one defect in equilibrium on the whole periodic network, as the mean of three axes. The search aims at the lowest way in any direction, so D is often that of one channel, which repeats from cell to cell. Rates are from harmonic transition-state theory with quantum modes and no thermal expansion, times Skodje and Truhlar's tunnelling factor for a parabolic barrier. A prefactor is one saddle's rate divided by exp(−barrier/kT), so it includes the zero-point energy, which the barrier leaves out. Every method's rate has r²SCAN's prefactor, in which any other mode within 15 cm⁻¹ of zero counts as 15. The modes are the whole cell's, at the search's settings. A site's share of the time includes its vibrations' free energy, and a rate from the lowest site counts only for that site's share. Only the sites and saddles that matter most were converged at 540 eV, and have their own hybrids and modes. The rest keep the search's energies, moved as those moved on average, though a hybrid can reorder them by a few tenths of an eV. A linear fit of ours, of the hybrids' energies to interatomic distances, then picked any further minima of charge +1 that a hybrid might put under the lowest, and up to three of those were converged too. One was passed over if it lay in another relaxed film, or if its own or a neighbour's undoing showed a gain in r²SCAN, or by that fit one of over half its depth in a hybrid. No value is the fit's. It also picked saddles to converge, where their assumed heights made a hybrid's way across seem too low or too high. A step's free energy is never taken as lower than that of either end. Where unconverged minima more than halved D in that way, the weightiest were converged too. A missed hop would make D too low, and a missed deeper site too high. A real film also has rarer and deeper sites than one cell, and other defects that trap, so fewer defects should move more slowly there. A formation energy has the Fermi level at the same method's conduction edge, with the atoms at rest, counts O from ½O₂ and H from ½H₂, and has Kumagai and Oba's correction for a charge's images, as the mean over the cell's converged structures at that charge. The level is the Fermi level at which the lowest forms that were found at the two charges tie, wherever they lie in the cell. It's counted from that edge, so one in the gap is negative. D at the edge is for the Fermi level at the conduction edge, if the proton freely becomes the cell's lowest hydride or, where that was searched, its lowest hydroxyl beside two trapped electrons, which are assumed not to move. It counts H's own three modes in each. A hydride can in fact hop, which may raise it by several decades where the (+1/−1) level is in the gap, while a lower form at −1 would lower it. In, Ga and Zn count as bonded to O within 2.65, 2.35 and 2.5 Å, and to H within 2.45, 2.2 and 2.25. A bond to O is broken or made if it passes that by 0.15 Å on both sides.", "film's_making": "The film is modelled by 8 cubic, periodic and stoichiometric cells of 174 atoms, with no surface and no hydrogen of their own. A learned potential cooled each from a melt, at 10 K/ps from 1,900 to 700 K, at no pressure. r²SCAN relaxed the cells to zero pressure, though a cube keeps a shear stress of about 1 GPa, and aged them: it put a vacancy (neutral, and +2) or a proton at each O, or a hydride beside each metal atom, relaxed, undid that and relaxed again, and kept any form that was over 0.04 eV lower with no O–O or metal–metal bond. A wider search can still find lower ones. A sputtered or ALD film isn't made so, and its structure may differ.", "known_errors": "In six cells of different compositions, r²SCAN's search went on with more starts at every O and about 70% more hops, but within its limits on which minima it pairs. That moved the barrier by at most 0.04 eV (3%), and D at 300 °C by at most 0.4 of a decade. An anneal by a learned potential, of 32 ps at up to 900 K, then led to a deeper site in two, by 0.12 and 0.18 eV (9 and 15% of the barrier, and about a decade in D), or in all six, by up to 0.5, if changes that span the cell count. In 14 cells the lowest site and the two weightiest saddles were converged again in a cell eight times as large, in r²SCAN at the lower cutoff and with no new search. The heights of 27 saddles moved by 0.12 eV (root mean square; 9% of the mean barrier), and by up to 0.3, while 1 didn't converge. None of those cells was of lowered density. Some of a site's depth in a hybrid may be a gain of the film's that r²SCAN lacks. The remaining tests were of single hops in such films. At the full cutoff and with opposite finite differences, 12 hops' r²SCAN prefactors moved by 0.08 of a decade (root mean square; 20%), but the harmonic approximation itself wasn't tested. At the same structures, 31 r²SCAN barriers differed in VASP by 0.05 eV (root mean square; 6%). Against the RPA at the same structures, 36 barriers of defects with H were on average 12% lower in r²SCAN, and 7 to 8% in HSE06 and DD-PBE0, while HISS's scattered by 12%. For 24 of bare vacancies, the root mean square difference was 5% in HSE06 and DD-PBE0, 10% in r²SCAN and 14% in HISS.", "lab_check": "For H⁺ in crystalline In₂O₃, HSE06's diffusivity at 450 °C was 6 times the measured one, within our bar of 30 times, but its activation energy was 44% (0.21 eV) too high, which misses our bar of 25%. In amorphous InGaZnO₄, HSE06's diffusivity (a geometric mean of eight cells) was off from four measured ones by a factor of 12 (from the logarithms' root mean square), within the bar of 30, being about 12 times too low at 100 °C and 19 times too high at 400. Its activation energy was 54% (0.44 eV) over the slope through those four, which misses the bar of 25%, and the other methods' were 46 to 68% over. The search was widened after the first comparison, in which HSE06 had a factor of 14 and 61%. The four are from one study, by way of a later paper's figure, of films rich in H whose ratio we took to be 1:1:1, and don't lie on one line: deuterium's slope up to 200 °C is 0.89 eV, and H's from 300 °C is 1.29. In crystalline ZnO, where we set no bar as measured slopes disagree, HSE06's diffusivity at 300 °C was about 85 times two measured ones, which traps may lower. Models of films' anneals and transistors' drift that were built on like calculations have missed their tests against measurements.", "cell": {"name": "cell 8", "atoms": "Ga60 Zn12 O102", "side_Å": 12.8, "film's_density_g/cm³": 5.2, "defects_per_cm³": "5e+20"}, "search": "456 relaxations and 361 tried hops (1 of them in the last stage) gave 325 minima and 293 saddles that were kept. Of those, 6 sites and 12 tops were converged at 540 eV and kept, which in r²SCAN at 300 °C have 98% of the defect's time and 79% of the resistance. The main ones are given.", "lowest_sites": [{"site": "O 148 (Ga2Zn)", "hydrogen": [{"nearest_O_Å": 1.033, "next_O_Å": 1.47, "between_those_O_Å": 2.5, "nearest_O's_metals": "Ga at 1.90 Å (4 O), Zn at 1.97 Å (4 O)", "Bader_charge_e": 0.64}], "film's_change": {"furthest_move": "Zn by 1.40 Å", "move_over_0.5_Å": "1 Zn, 5 O and 1 Ga", "bonds_broken": "3 Ga–O and 2 Zn–O", "bonds_made": "2 Zn–O"}, "over_the_lowest_eV": {"r²SCAN": 0.0, "HSE06": 0.0, "DD-PBE0": 0.0, "HISS": 0.03, "HSE06, relaxed": 0.0}, "share_of_the_defect's_time_in_r²SCAN": {"100 °C": "97%", "400 °C": "67%"}}, {"site": "O 148 (Ga2Zn)", "hydrogen": [{"nearest_O_Å": 1.034, "next_O_Å": 1.47, "between_those_O_Å": 2.5, "nearest_O's_metals": "Ga at 1.89 Å (4 O), Zn at 1.96 Å (4 O)", "Bader_charge_e": 0.64}], "film's_change": {"furthest_move": "Zn by 1.26 Å", "move_over_0.5_Å": "1 Zn, 1 Ga and 2 O", "bonds_broken": "2 Ga–O and 2 Zn–O", "bonds_made": "1 Zn–O"}, "over_the_lowest_eV": {"r²SCAN": 0.11, "HSE06": 0.07, "DD-PBE0": 0.03, "HISS": 0.0, "HSE06, relaxed": 0.07}, "share_of_the_defect's_time_in_r²SCAN": {"100 °C": "1%", "400 °C": "5%"}}], "lowest_way_across_in_r²SCAN": {"steps": 19, "sites": "O 88 (Ga2Zn), O 126 (Ga2Zn), O 123 (Ga2), O 89 (Ga2Zn), O 162 (Ga2Zn), O 77 (Ga2Zn), O 111 (Ga2Zn2), O 143 (Ga2Zn2), O 88 (Ga2Zn)"}, "limiting_steps": [{"step": "the proton turns on its O", "top": "a saddle", "sites": ["Ga2Zn"], "H_moves_Å": 1.34, "film's_change": {"furthest_move": "Zn by 0.52 Å", "move_over_0.5_Å": "1 Zn", "bonds_broken": "1 Zn–O"}, "hydrogen": [{"nearest_O_Å": 0.97, "next_O_Å": 1.97, "between_those_O_Å": 2.71, "nearest_O's_metals": "Ga at 1.88 Å (4 O), Ga at 1.90 Å (5 O)", "Bader_charge_e": 0.62}], "atoms_within_3.5_Å_of_the_moving_H_xyz": "H 0.00 0.00 0.00; O 0.18 -0.18 0.94; O 1.21 0.32 -1.52; Zn 0.63 -1.53 -1.41; O -1.22 -1.43 -1.27; Ga -0.43 1.31 1.95; Ga -0.40 -1.63 1.98; O 0.21 2.58 0.62; O -2.32 1.23 -0.49; Zn 1.98 1.98 -0.41; Ga -2.37 -0.06 -1.75; Zn -1.15 2.78 -0.86; Ga 0.45 0.80 -3.13; O -0.36 -0.45 3.34; O -0.93 1.88 -2.67; O -1.97 -2.38 1.43; O -2.26 1.47 2.10", "imaginary_wavenumber_cm⁻¹": 285, "over_the_lowest_site_eV": {"r²SCAN": 1.22, "HSE06": 1.33, "DD-PBE0": 1.35, "HISS": 1.45, "HSE06, relaxed": 1.34}, "prefactor_from_r²SCAN's_lowest_site_THz": {"100 °C": 30.0, "200 °C": 34.0, "300 °C": 38.0, "400 °C": 41.0}, "share_of_the_network's_resistance_in_r²SCAN": {"100 °C": "26%", "400 °C": "11%"}}, {"step": "the proton moves to another O", "top": "a saddle", "sites": ["Ga2Zn2", "Ga2Zn"], "H_moves_Å": 1.24, "film's_change": {"furthest_move": "Zn by 0.83 Å", "move_over_0.5_Å": "1 Zn and 1 O", "bonds_broken": "1 Zn–O", "bonds_made": "1 Ga–O"}, "hydrogen": [{"nearest_O_Å": 1.169, "next_O_Å": 1.23, "between_those_O_Å": 2.4, "nearest_O's_metals": "Ga at 1.87 Å (4 O), Zn at 2.04 Å (3 O), Zn at 2.27 Å (5 O)", "Bader_charge_e": 0.64}], "atoms_within_3.5_Å_of_the_moving_H_xyz": "H 0.00 0.00 0.00; O 0.51 0.12 -1.04; O -0.41 -0.27 1.13; Zn -0.09 -1.83 -1.07; Zn 1.53 1.97 -0.19; Ga -0.96 1.29 1.94; O -0.30 2.57 0.74; O -1.89 -1.60 -1.09; Ga -0.06 0.63 -2.75; Ga -0.83 -1.67 2.26; O -2.89 1.19 -0.27; Zn -1.70 2.72 -0.68; Ga -2.93 -0.13 -1.50; O -1.41 1.79 -2.43; O 3.14 0.96 -0.85; O 1.19 -3.09 -0.74", "imaginary_wavenumber_cm⁻¹": 427, "over_the_lowest_site_eV": {"r²SCAN": 1.29, "HSE06": 1.4, "DD-PBE0": 1.43, "HISS": 1.51, "HSE06, relaxed": 1.41}, "prefactor_from_r²SCAN's_lowest_site_THz": {"100 °C": 1500.0, "200 °C": 860.0, "300 °C": 610.0, "400 °C": 480.0}, "share_of_the_network's_resistance_in_r²SCAN": {"100 °C": "24%", "400 °C": "12%"}, "sets_the_barrier_in": ["r²SCAN", "HSE06", "DD-PBE0", "HISS", "HSE06, relaxed"]}, {"step": "the proton moves to another O", "top": "a saddle", "sites": ["Ga2Zn", "Ga2Zn"], "H_moves_Å": 2.15, "film's_change": {"furthest_move": "Ga by 0.38 Å"}, "hydrogen": [{"nearest_O_Å": 1.221, "next_O_Å": 1.26, "between_those_O_Å": 2.48, "nearest_O's_metals": "Ga at 1.87 Å (4 O), Ga at 2.08 Å (5 O), Zn at 2.21 Å (4 O)", "Bader_charge_e": 0.6}], "atoms_within_3.5_Å_of_the_moving_H_xyz": "H 0.00 0.00 0.00; O -0.89 -0.01 -0.84; O 1.02 0.07 0.73; Ga 1.78 1.03 -0.64; O -1.34 0.85 1.60; Ga -2.00 -0.82 0.72; Ga 0.04 -0.92 -2.18; Ga 0.39 1.19 2.06; O 0.59 2.46 -0.79; O 1.62 0.07 -2.18; O -0.96 -2.35 1.01; Zn -1.18 2.04 -1.61; O 0.07 -2.69 -1.77", "imaginary_wavenumber_cm⁻¹": 950, "over_the_lowest_site_eV": {"r²SCAN": 1.35, "HSE06": 1.42, "DD-PBE0": 1.44, "HISS": 1.56, "HSE06, relaxed": 1.42}, "prefactor_from_r²SCAN's_lowest_site_THz": {"100 °C": 220.0, "200 °C": 110.0, "300 °C": 72.0, "400 °C": 56.0}, "share_of_the_network's_resistance_in_r²SCAN": {"100 °C": "15%", "400 °C": "11%"}}], "long-range_barrier_eV": {"r²SCAN": 1.29, "HSE06": 1.41, "DD-PBE0": 1.43, "HISS": 1.51, "HSE06, relaxed": 1.41}, "its_range_across_methods": {"eV": 0.22, "percent_of_their_mean": 15}, "that_barrier_plus_the_lowest_site's_formation_energy_eV": {"r²SCAN": 0.93, "HSE06": 1.23, "DD-PBE0": 1.78, "HISS": 1.63, "HSE06, relaxed": 1.25}, "level_(+1/−1)_between_the_lowest_forms,_with_H⁻_alone_at_−1,_from_the_conduction_edge_eV": {"r²SCAN": 0.43, "HSE06": 0.25, "DD-PBE0": -0.29, "HISS": -0.1, "HSE06, relaxed": 0.23}, "that_level_with_the_lower_of_H⁻_and_a_hydroxyl_beside_two_trapped_electrons_eV": {"r²SCAN": 0.35, "HSE06": 0.16, "DD-PBE0": -0.34, "HISS": -0.14, "HSE06, relaxed": 0.14}, "methods_agree_on_that_one's_sign": false, "diffusivity": {"100 °C": {"log10_of_D_in_cm²/s": {"r²SCAN": -17.4, "HSE06": -18.7, "DD-PBE0": -19.0, "HISS": -20.2, "HSE06, relaxed": -18.7}, "range_in_decades": 2.8, "log10_of_D_at_the_edge": {"r²SCAN": -17.4, "HSE06": -18.7, "DD-PBE0": -28.4, "HISS": -24.1, "HSE06, relaxed": -18.7}, "proton's_over_deuteron's_in_r²SCAN": 1.3}, "200 °C": {"log10_of_D_in_cm²/s": {"r²SCAN": -13.9, "HSE06": -14.9, "DD-PBE0": -15.2, "HISS": -16.2, "HSE06, relaxed": -14.9}, "range_in_decades": 2.3, "log10_of_D_at_the_edge": {"r²SCAN": -13.9, "HSE06": -14.9, "DD-PBE0": -22.6, "HISS": -19.2, "HSE06, relaxed": -14.9}, "proton's_over_deuteron's_in_r²SCAN": 1.3}, "300 °C": {"log10_of_D_in_cm²/s": {"r²SCAN": -11.6, "HSE06": -12.4, "DD-PBE0": -12.7, "HISS": -13.5, "HSE06, relaxed": -12.4}, "range_in_decades": 1.9, "log10_of_D_at_the_edge": {"r²SCAN": -11.6, "HSE06": -12.4, "HSE06, relaxed": -12.4}, "proton's_over_deuteron's_in_r²SCAN": 1.3}, "400 °C": {"log10_of_D_in_cm²/s": {"r²SCAN": -10.0, "HSE06": -10.7, "DD-PBE0": -11.0, "HISS": -11.7, "HSE06, relaxed": -10.7}, "range_in_decades": 1.6, "log10_of_D_at_the_edge": {"r²SCAN": -10.0, "HSE06": -10.7, "DD-PBE0": -16.2, "HISS": -13.8, "HSE06, relaxed": -10.7}, "proton's_over_deuteron's_in_r²SCAN": 1.3}}, "Arrhenius_fit_of_D": {"activation_energy_eV": {"r²SCAN": 1.22, "HSE06": 1.33, "DD-PBE0": 1.34, "HISS": 1.42, "HSE06, relaxed": 1.33}, "log10_of_D0_in_cm²/s": {"r²SCAN": -0.9, "HSE06": -0.7, "DD-PBE0": -0.9, "HISS": -1.0, "HSE06, relaxed": -0.7}}, "notes": ["The defect was undone at 48 minima of charge +1, and the film gained under 0.05 eV at each.", "At 1 of these sites and saddles the modes failed, or didn't suit a minimum or a saddle, so the others' stand in.", "At 1 of the converged sites and tops the run in relaxed HSE06 failed or moved away, so the HSE06 single point stands in, plus the others' mean change on relaxing."], "run_times": ["rough r²SCAN relaxations of a search, in our DFT code, 54 runs (174 atoms): 41 to 199 s each on 4 vCPUs (AMD EPYC, Intel Xeon).", "rough r²SCAN searches for saddles, from guesses or nudged elastic bands, with their descents, in our DFT code, 359 runs (175 atoms): 84 to 3,984 s each on 4 vCPUs (AMD EPYC, Intel Xeon).", "rough r²SCAN searches for saddles, from guesses or nudged elastic bands, with their descents, in our DFT code (175 atoms): 837 s on 8 vCPUs (Intel Xeon).", "r²SCAN relaxation and single point, in our DFT code, 6 runs (175 atoms): 173 to 441 s each on 8 vCPUs (AMD EPYC, Intel Xeon).", "single points in HSE06, DD-PBE0, HISS, with the search for lower states, in our DFT code, 18 runs (175 atoms): 42 to 68 s each on one H100.", "HSE06 relaxation and single point, in our DFT code, 6 runs (175 atoms): 24 to 43 s each on one H100.", "the whole cell's rough r²SCAN force constants, by finite differences, in our DFT code, 18 runs (175 atoms): 124 to 197 s each on one H100.", "r²SCAN saddle search and single point, in our DFT code, 12 runs (175 atoms): 211 to 799 s each on 8 vCPUs (AMD EPYC, Intel Xeon).", "HSE06 saddle search and single point, in our DFT code, 11 runs (175 atoms): 25 to 38 s each on one H100.", "the molecule H₂ in each method, in our DFT code (2 atoms): 41 s on one H200."]}